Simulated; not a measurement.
{"series": "CH2C(CH2)NC*, on the clean faces of conductors", "what_changes": "the face", "about": "These values are gathered from the members' own records, and the series may have further members that aren't given here. A pair of members is compared in the methods that have both. The methods disagree on it if two put it in opposite orders, each by more than any stated margin, and it's otherwise too close to tell if one is within that margin. Signs are counted likewise. A percentage is null where the mean size is within the margin. Agreement between methods doesn't show that they're right.", "quantities": [{"quantity": "the energy of 4 CH4(g) + NH3(g) → CH2C(CH2)NC* + 7.5 H2(g), in eV", "methods_and_checks": ["Plane-wave PAW DFT. rev-vdW-DF2 made the structures and vibrations, from starts that learned potentials proposed, and r²SCAN+rVV10, optB88-vdW and RPBE are single points on those structures. optB88-vdW is close kin to rev-vdW-DF2, so their agreement shows little, and RPBE has no dispersion, so it binds large fragments too weakly. A star marks what is adsorbed. Each fragment is alone in its cell on a clean face, where a film that grows is crowded and rough. Energies are electronic, with no zero-point energy unless they say so. Against 9 binding energies of H, O and small molecules on Ru, Rh and Ir, derived from measurements, the mean absolute error was 0.33 eV (29% of the mean size) in rev-vdW-DF2, 0.49 (43%) in r²SCAN+rVV10, 0.33 (29%) in optB88-vdW and 0.29 (25%) in RPBE. In rev-vdW-DF2, all of them were too strong. RPBE's error is mostly that of NH₃ and two alkanes, which it binds too weakly or not at all. In rev-vdW-DF2, 7 differences between them of over 0.2 eV (0.61 on average) were 25% off, and 100% had the right sign. So rev-vdW-DF2 missed our pass mark (0.2 eV and 25%, with differences under 50% off and 85% right in sign). Trends between faces are barely tested. No measured case had a halogen, a precursor or a large ligand, or was on Mo or a compound."], "members": [{"member": "NiSi(111)", "rev-vdW-DF2": 4.68, "r²SCAN+rVV10": 5.12, "optB88-vdW": 4.65, "RPBE": 6.44}, {"member": "δ-Ni₂Si(100)", "rev-vdW-DF2": 4.83, "r²SCAN+rVV10": 5.37, "optB88-vdW": 4.79, "RPBE": 6.35}], "agreement": {"margin": 0.05, "all methods but RPBE": {"on_each_member's_sign": {"agree": 2, "disagree": 0}, "on_each_pair's_order": {"agree": 1, "disagree": 0}}, "all methods": {"on_each_member's_sign": {"agree": 2, "disagree": 0}, "on_each_pair's_order": {"agree": 0, "disagree": 1}}, "r²SCAN+rVV10 against rev-vdW-DF2": {"on_each_member's_sign": {"agree": 2, "disagree": 0}, "on_each_pair's_order": {"agree": 1, "disagree": 0}, "mean_difference": 0.49, "mean_absolute_difference_as_percent_of_the_mean_size": 10.3, "mean_absolute_difference_in_changes_between_members_as_percent_of_their_mean_size": 66.7}, "optB88-vdW against rev-vdW-DF2": {"on_each_member's_sign": {"agree": 2, "disagree": 0}, "on_each_pair's_order": {"agree": 1, "disagree": 0}, "mean_difference": -0.035, "mean_absolute_difference_as_percent_of_the_mean_size": 0.7, "mean_absolute_difference_in_changes_between_members_as_percent_of_their_mean_size": 6.7}, "RPBE against rev-vdW-DF2": {"on_each_member's_sign": {"agree": 2, "disagree": 0}, "on_each_pair's_order": {"agree": 0, "disagree": 1}, "mean_difference": 1.64, "mean_absolute_difference_as_percent_of_the_mean_size": 34.5, "mean_absolute_difference_in_changes_between_members_as_percent_of_their_mean_size": 160.0}}}]}